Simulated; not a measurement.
{"formula": "Li2EuYF8", "space_group": "I-4", "property": "Bader charges", "method": {"name": "r²SCAN, with Bader's analysis of the density", "program": "our DFT code", "known_error": "In our tests on over 100 crystals, our DFT code's and VASP's mean charges of an element differed by 0.01 e in the median, and by about 0.3 e at most, in perchlorates, where our DFT code's match a calculation with all the electrons."}, "notes": ["A Bader charge is not an oxidation state: in a salt it's usually smaller, and in an alloy it also counts how the atoms share the space.", "Our own script averages the atoms' charges, and gives any maximum of the density on a bond between two like atoms of a non-metal or metalloid to those atoms.", "The remaining notes are on the crystal's structure and ground state.", "r²SCAN puts Eu's filled 4f levels too high, which narrows the gap of a compound of divalent Eu or closes it, and its volume can be 5% too small. It also binds trivalent Eu too weakly, by about 0.6 eV for each Eu atom beyond its usual error, in our test against measurement.", "Beside the open 4f shell of trivalent Ce, Eu or Yb, the gap in r²SCAN usually opens at the 4f levels, and was 4 to 8 times too narrow in our tests on five oxides.", "r²SCAN can choose the wrong magnetic order, or give one to a crystal that really has none."], "caution": "The crystal's structure or ground state is in some doubt; see the notes after the results.", "values": {"mean_charges_e": {"Li": 0.92, "Eu": 2.32, "Y": 2.41, "F": -0.82}, "mean_basin_volumes_Å3": {"Li": 3.1, "Eu": 14.0, "Y": 11.6, "F": 14.3}}, "structure": {"cell": {"a": 5.185, "c": 10.881}, "sites": [["Li", "2a", 0, 0, 0], ["Li", "2c", 0, 0.5, 0.25], ["Eu", "2b", 0, 0, 0.5], ["Y", "2d", 0, 0.5, 0.75], ["F", "8g", 0.1598, 0.2778, 0.9161], ["F", "8g", 0.1682, 0.7765, 0.3302]], "relaxed_in": "r²SCAN", "starting_structure": "a calculated one from the Alexandria database"}, "ground_state": {"method": "r²SCAN", "program": "our DFT code", "energy_above_hull_meV_per_atom": 1, "magnetic_order": "ferromagnetic", "kind_of_order_is_decided_in_this_method": false}, "notes_on_the_results": {"notes": ["The remaining notes are on the crystal's structure and ground state.", "Its Eu has a moment of about 6 μB, which marks it as trivalent, or nearly so. The real trivalent ion has no moment in its ground state, since its orbital moment, which is left out here, cancels its spin. r²SCAN also puts its one empty majority-spin 4f level at or just above the Fermi level, which closes any real gap or makes it far too narrow.", "The magnetic order is undecided, since the lowest states are too close to rank with confidence."]}, "run_times": {"this_property": ["Our DFT code, r²SCAN single point with Bader charges (12 atoms, 256 k-points, spin-polarised): 2.1 min on 4 vCPUs (Intel Xeon)."]}}